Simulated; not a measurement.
{"formula": "Ba3InSe4Br", "space_group": "I4/mcm", "property": "point defect", "of": {"defect": "In vacancy"}, "method": {"name": "r²SCAN+rVV10 supercell at one k-point, searched from several starting structures in PBEsol, corrected for its size, and set against HSE06's band edges", "program": "VASP 6.6.1, with our DFT code for the band edges and the permittivity, and pydefect 0.10.1 for the correction"}, "notes": ["Charges from +3 to −3 were calculated, in a supercell of 54 atoms whose images lie 9.7 Å apart. There, at one mean-value k-point, away from Γ, VASP relaxed 38 defect structures with PBEsol, and then, with r²SCAN+rVV10, the best at each charge that the defect held. A relaxation stops, often at its first step in the second functional, once it is predicted to gain under 4 meV more in the first or 8 meV in the second, and that gain is counted. One that runs out of steps may have up to 50 meV left. The size correction (after Kumagai and Oba) uses a static permittivity of 16 to 20 by axis.", "At a charge of −1 or above, the vacancy's holes can bond the anions around it in many ways. So further starting structures brought those anions together, or moved one towards the empty site. The most promising new structures, if any, were also relaxed in r²SCAN+rVV10, and count where it finds them clearly lower. A still lower one isn't ruled out.", "The remaining notes are on the crystal's structure and ground state.", "The gap in r²SCAN+rVV10 is typically 20 to 30% too narrow, by our tests."], "caution": "Some of these results are doubtful; see the notes after them.", "values": {"host_band_gap_eV": 3.15, "stable_charges": [3, 1, -1, -3], "transition_levels": [{"charges": "+3/+1", "above_valence_band_eV": 0.53, "below_conduction_band_eV": 2.62}, {"charges": "+1/-1", "above_valence_band_eV": 1.2, "below_conduction_band_eV": 1.95}, {"charges": "-1/-3", "above_valence_band_eV": 1.55, "below_conduction_band_eV": 1.6}], "formation_energy_with_fermi_level_at_valence_band_top_eV": {"+3": -0.17, "+2": 0.5, "+1": 0.88, "0": 2.26, "-1": 3.27, "-2": 4.96, "-3": 6.37}, "formation_energy_with_fermi_level_in_mid_gap_eV": 1.65, "growth_for_these_energies": {"favours_the_defect": "most", "chemical_potentials_from_elements_at_0_K_eV": {"In": -1.87}, "in_equilibrium_with": ["solid BaBr₂ from the Materials Project", "solid BaSe from the Materials Project", "solid BaSe₃ from the Materials Project"]}, "opposite_growth": {"chemical_potentials_from_elements_at_0_K_eV": {"In": 0.0}, "in_equilibrium_with": ["elemental In"], "adds_to_formation_energy_eV": 1.87}, "capture_of_a_carrier": {"charge_before": -2, "captures": "hole", "zero_phonon_line_eV": 1.69, "relaxation_energy_eV": 1.14, "mean_phonon_energy_meV": 6, "huang_rhys_factor": 183.7, "classical_barrier_to_nonradiative_capture_eV": 0.07, "emission_peak_if_radiative_eV": null, "emission_width_at_300_K_eV": null}}, "structure": {"cell": {"a": 8.663, "c": 14.992}, "sites": [["Ba", "4a", 0, 0, 0.25], ["Ba", "8h", 0.1506, 0.6506, 0], ["In", "4b", 0, 0.5, 0.25], ["Se", "16l", 0.1614, 0.6614, 0.3578], ["Br", "4c", 0, 0, 0]], "relaxed_in": "r²SCAN+rVV10", "starting_structure": "a calculated one from the Open Quantum Materials Database"}, "ground_state": {"method": "r²SCAN+rVV10", "program": "our DFT code", "energy_above_hull_meV_per_atom": 0, "magnetic_order": "none"}, "notes_on_the_results": {"notes": ["Aligned by the mean electrostatic potential, HSE06's valence-band top lies 0.31 eV below r²SCAN+rVV10's, and its conduction-band bottom 0.20 eV above r²SCAN+rVV10's, whose gap is 2.64 eV with the supercell's settings. Unless it is said below, a deep level stays put while those edges move, so its depth changes by that edge's shift.", "The level (+3/+1) takes more than one electron at once (negative U), and there the charge +2 lies 0.15 eV higher. The level (+1/−1) takes more than one electron at once (negative U), and there the charge 0 lies 0.18 eV higher. The level (−1/−3) takes more than one electron at once (negative U), and there the charge −2 lies 0.14 eV higher.", "At a charge of −3, its 4 nearest Se (at first 2.55 Å away) move about 0.05 Å outwards. At a charge of −1, its 4 nearest Se (at first 2.55 Å away) move by up to 0.1 Å outwards and 0.6 Å inwards, and two Se have formed a bond of 2.40 Å. At a charge of +1, its 4 nearest Se (at first 2.55 Å away) move by 0.4 to 0.7 Å inwards, and 4 atoms have between them formed 2 Se–Se bonds of 2.40 Å. At a charge of +3, one Se atom nearby moves 2.6 Å, into the empty site, and then has 3 Se at 2.34 to 2.37 Å.", "At a charge of −2 the defect can capture a hole from the valence-band top, which frees 1.69 eV. The atoms then move, by 7.1 amu^½ Å in mass-weighted distance, and give 1.14 eV to phonons, so the emission peaks at 0.55 eV. Of that relaxation, 0.21 eV is the correction for the cell's size, mostly for the ions' polarisation beyond it. The motion and its forces are only those within the cell. By the forces that set off that motion, the phonons' mean energy is 6 meV, and so the Huang–Rhys factor is 184. That makes the band 0.20 eV wide at half its height in the cold, and 0.57 eV at 300 K. The two states' parabolas cross 0.07 eV up, which is the classical barrier to capture without light. Any error in HSE06's gap passes into these energies. This capture is at the level (−1/−2), 1.69 eV above the valence-band top and 1.46 eV below the conduction-band bottom. That isn't among the levels above, since the state at a charge of −2 misses being stable by 0.14 eV where it comes nearest. In that state, with one unpaired electron and 87% of the atoms' spin on two Se, its 4 nearest Se (at first 2.55 Å away) move by up to 0.3 Å inwards. Stiff modes rule the phonons' mean energy, so the Huang–Rhys factor is a lower bound. By these energies so much of what the capture frees goes to phonons that it would hardly give light, so its peak and width are only for information. The hole is taken from its band's edge, though by this method it first traps itself in this crystal, by 0.37 eV, which would lower the zero-phonon line by as much. In our tests in GaN, this method's emission peaks were 0.15 to 0.9 eV too low.", "Br₂ is taken as no richer than at 1000 K and 1 bar, and all else is at 0 K. With the Fermi level less than 0.06 eV above the valence-band top, or less than 1.03 eV below the conduction-band bottom, its energy is below zero, so it would form until it had pushed the Fermi level back.", "At a charge of +3 it has in effect become Se on In's site beside a vacancy of Se. No barrier to that change was calculated, so a plain vacancy may persist, with other levels. Only the nearest neighbours are listed, so longer bonds may be left out. HSE06 often makes so wide a gap too narrow, by a few tenths of an eV or, in the widest, by over 2 eV, so levels may lie further from one edge or both than is given, and one just inside the true gap may be missed. The edges' error also passes into the formation energies of charged states, and of those with a shallow or localised carrier."], "on_the_method": {"known_error": "This sort of defect wasn't checked systematically, but donors' levels deeper than 0.1 eV were 0.4 eV from measured ones on average, and anion vacancies' 0.6 eV; formation energies were 0.5 eV off for Schottky and Frenkel pairs, nearly all in halides, and a like calculation of neutral oxygen vacancies was 0.8 eV off."}}, "run_times": {"this_property": ["Our DFT code, r²SCAN single point, 2 runs (18 atoms): 13 s (16 k-points) and 21 s (75 k-points) on 4 vCPUs (AMD EPYC).", "Our DFT code, r²SCAN single point with band energies (18 atoms, 16 k-points, bands at 37 k-points): 15 s on 16 vCPUs (AMD EPYC).", "Our DFT code, r²SCAN single point with band energies, 2 runs (18 atoms, 16 k-points): 19 s (bands at 6 k-points) and 26 s (bands at 13 k-points) on 4 vCPUs (AMD EPYC).", "Our DFT code, HSE06 single point with band energies (18 atoms, 16 k-points, bands at 2 k-points): 2.0 min on 16 vCPUs (Intel Xeon).", "Our DFT code, r²SCAN single point with band energies (18 atoms, 32 k-points, bands at 4 k-points): 9 s on 4 vCPUs (AMD EPYC).", "Our DFT code, r²SCAN DFPT Γ-point phonons, permittivity and Born charges with their ground state (18 atoms, 32 k-points, further k-points of its own for the field's response): 92 s on 16 vCPUs (Intel Xeon).", "pydefect, finite-size charge corrections, 47 runs: 2 to 3 s each on 4 vCPUs, summing to 1.9 min.", "Its runs, timed or not, include those on the perfect crystal, and any on an element, but not those behind its hull of competing phases."]}}